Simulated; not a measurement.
{"formula": "Ta4FeP", "space_group": "P4/mcc", "property": "electron–phonon coupling and superconductivity", "method": {"name": "An attempt at harmonic phonons and their coupling to the electrons by linear response in r²SCAN, without spin–orbit coupling, and then at the isotropic Eliashberg equations, with an assumed μ* of 0.13, the conventional value (arXiv:cond-mat/9604124), which we take at the phonons' root mean square energy", "program": "dft", "known_error": "In our tests on 39 superconductors it gave 0.3 to 5.5 times the measured transition temperature, and typically 1.3 times, on 20 its λ was typically 1.5 times the value inferred from experiment, and a few metals that hardly superconduct, or don't, got transitions of up to 12 K."}, "notes": ["Spin–orbit coupling is left out, which may matter with Ta.", "The remaining notes are on the crystal's structure and ground state.", "A real form can lie above another if it is made at high pressure or temperature. DFT can also misrank two forms, as r²SCAN puts rutile above anatase, and hcp Co above bcc.", "r²SCAN puts the magnetic metals Cr, Fe and Co too low in energy beside many of their compounds, so one that has been made can seem unstable, most of all where that element is among its competing phases.", "r²SCAN can give a metal moments that are too large, or that the real one lacks, and can choose the wrong order."], "caution": "Some of these results are doubtful; see the notes after them.", "structure": {"cell": {"a": 6.153, "c": 4.949}, "sites": [["Ta", "8m", 0.159, 0.3335, 0], ["Fe", "2a", 0, 0, 0.25], ["P", "2c", 0.5, 0.5, 0.25]], "relaxed_in": "r²SCAN", "starting_structure": "a calculated one from the Materials Project"}, "values": {"electron_phonon_coupling_lambda": null, "superconducting_temperature_K": null}, "ground_state": {"method": "r²SCAN", "program": "dft", "energy_above_hull_meV_per_atom": 148, "magnetic_order": "antiferromagnetic", "kind_of_order_is_decided_in_this_method": false}, "notes_on_the_results": {"notes": ["No value is given. The ground state has moments, which a run in PBEsol didn't keep, and this calculation is of the crystal without them.", "The run's numbers follow all the same. They may be far off.", "The DFT code relaxed the crystal again in r²SCAN, where its volume is 0.2% smaller and its cell's proportions change by 4%. Linear response gave its harmonic phonons and their coupling to the electrons, on a mesh that stands for a supercell 12 Å wide. The electrons' smearing of 0.4 eV, with which the phonons were calculated, can hide a weak charge-density wave. For the sums over the Fermi surface, the phonons and their coupling were interpolated onto a much denser mesh.", "Coupling: λ = 1.12, with 0.68 states per eV per atom at r²SCAN's Fermi level. The phonons that couple have a logarithmic mean of 15.7 meV and a root mean square of 19.0 meV, so λ⟨ω²⟩ = 405 meV². That product goes inversely as the mass of the atoms that move, so it weighs light atoms most, and compares the strength of scattering only between crystals of like masses. The highest phonon is 47.1 meV.", "Phonons under 15.5 meV give half of λ. By wavevector, the 42% of the zone that couples most strongly gives half. The three lowest of the 36 branches give 15%. By the atoms that move, Ta gives 0.81, Fe gives 0.27 and P gives 0.04.", "Transition: the isotropic Eliashberg equations give 13.1 K with an assumed repulsion of μ* = 0.13 at the phonons' root mean square energy, 15.4 K with 0.10 and 11.0 K with 0.16. McMillan's formula gives 13.1 K, and Allen and Dynes's 14.0 K.", "The anisotropic equations, which let the gap vary over the Fermi surface as it can in a clean crystal, and follow the density of states away from the Fermi level, give 11.6 K. At a quarter of that temperature, the middle 90% of the states at the Fermi level have gaps of 1.59 to 2.26 meV, a spread of 35% of their mean.", "The coupling makes the electrons 1 + λ = 2.12 times as heavy, and with that their heat capacity over the temperature is γ = 20.26 mJ/(mol K²) per formula unit. The bands alone give a plasma energy of E = 2.4 eV and a Fermi speed of v = 0.23 × 10⁶ m/s, in the mean over directions. Without defects, the London penetration depth is then ħc√(1 + λ)/E = 119 nm. Mitrović's fit gives a superconducting gap of Δ = 2.24 meV for the isotropic transition, and so a coherence length of ħv/(πΔ(1 + λ)) = 9.97 nm.", "With an eighth of the points on the mesh for the Fermi surface, λ comes out 2% lower, and the transition 0.4 K lower. The density of states on the mesh for the Fermi surface is 6% above the converged one, so λ is probably about as much too high. The figure that is given for the states at the Fermi level is the converged one, and not the mesh's. There were 2 runs, in which the phonons' mesh, the k-points and the Fermi surface's mesh stood for supercells of the following widths. At 12, 36 and 97 Å, the Fermi surface wasn't well resolved, and λ was 1.11. The run at 12, 36 and 146 Å gave this result. The phonons' own mesh wasn't refined. At q = (0.5, 0, 0) and q = (0.5, 0, 0.5) in the reciprocal axes of the cell that is given, where a distortion would double the primitive cell, the phonons are merely interpolated, so an instability there could be missed.", "The remaining notes are on the crystal's structure and ground state.", "The crystal lies 148 meV per atom above another structure of this formula, one from our own calculations in space group P4/nbm.", "The magnetic order is undecided, since the lowest states are too close to rank with confidence."]}, "run_times": {"this_property": ["r²SCAN single point, 2 runs (12 atoms): 4 s (48 k-points) and 14 s (448 k-points) on 4 vCPUs (Intel Xeon).", "r²SCAN relaxation (12 atoms, 200 k-points, 6 steps): 10 s on 16 vCPUs (Intel Xeon).", "r²SCAN DFPT electron–phonon coupling with its ground state, Boltzmann resistivity and Eliashberg equations, 2 runs (12 atoms, 216 k-points, 8-point q-mesh): 37 min (4,096-point fine k- and q-mesh) and 55 min (13,824-point fine k- and q-mesh) on 60 vCPUs (Intel Xeon).", "Together these used 92 vCPU-hours."]}}